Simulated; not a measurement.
{"formula": "Cu5Zn3", "space_group": "Cmmm", "property": "plasma frequency and Fermi velocity", "method": {"name": "r²SCAN", "program": "The DFT code and BoltzTraP2 26.3.1", "known_error": "In our tests on 28 metals, its plasma frequencies missed the measured ones by 13% in the median and were mostly too high, most of all in the magnets Fe and FeSn, at 1.7 and 2.6 times the measured."}, "notes": ["BoltzTraP2 interpolated the bands from 13486 irreducible k-points. The sums over the Fermi surface are at 300 K, without spin–orbit coupling. The plasma frequency is Drude's, unscreened. All electrons are taken to have one mean free path λ, which isn't calculated. Correlations that make electrons heavier are left out."], "values": {"plasma_frequency_eV": 9.03, "rms_fermi_velocity_1e5_m_per_s": 11.8, "resistivity_times_mean_free_path_1e-16_ohm_m2": 7.32, "lowest_plasma_frequency_eV": 8.92, "highest_plasma_frequency_eV": 9.25, "resistivity_times_mean_free_path_along_best_axis_1e-16_ohm_m2": 7.0, "resistivity_times_mean_free_path_along_worst_axis_1e-16_ohm_m2": 7.56}, "structure": {"cell": {"a": 7.035, "b": 7.452, "c": 3.719}, "sites": [["Cu", "2a", 0, 0, 0], ["Cu", "4e", 0.25, 0.25, 0], ["Cu", "4h", 0.2533, 0, 0.5], ["Zn", "2b", 0.5, 0, 0], ["Zn", "4j", 0, 0.2414, 0.5]], "relaxed_in": "r²SCAN", "starting_structure": "a calculated one from the Alexandria database"}, "ground_state": {"method": "r²SCAN", "program": "dft", "energy_above_hull_meV_per_atom": 5, "magnetic_order": "none"}, "notes_on_the_results": {"notes": ["The plasma frequency is 9.25 eV along c, 8.92 along b and 8.92 along a, with a root mean square of 9.03. On their own k-mesh, these sums have 0.27 states per eV and atom at the Fermi level.", "The resistivity times λ is 7.00 × 10⁻¹⁶ Ω m² along c, 7.42 along b and 7.56 along a, with a harmonic mean of 7.32."]}, "run_times": {"this_property": ["r²SCAN single point with band energies (8 atoms, 448 k-points, bands at 142 k-points): 19 s on 4 vCPUs (AMD EPYC).", "r²SCAN single point with band energies, 25 runs (8 atoms, 448 k-points): from 10 s (bands at 320 k-points) to 20 s (bands at 1,226 k-points) on 16 vCPUs (AMD EPYC), summing to 6.3 min.", "BoltzTraP2, band interpolation and Boltzmann transport, 4 runs (8 atoms): from 7 s (4 bands, 142 irreducible k-points) to 34 s (5 bands, 2,379 irreducible k-points) on 4 vCPUs (AMD EPYC), summing to 59 s.", "BoltzTraP2, band interpolation and Boltzmann transport, 2 runs (8 atoms, 5 bands): 2.3 min (6,355 irreducible k-points) and 12 min (13,486 irreducible k-points) on 32 vCPUs.", "Together these used 9.5 vCPU-hours."]}}